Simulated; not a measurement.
{"formula": "Ag4Bi3InS8", "space_group": "R-3m", "property": "optical response and colour of a metal", "method": {"name": "r²SCAN", "program": "dft", "known_error": "In our tests on 21 metals, its reflectance near 633 nm missed the measured one by 4 percentage points in the median, but by 19 to 28 in copper, TiN and AuAl₂, and in an earlier test by 38 in VN."}, "notes": ["The spectrum is that of independent particles, without local fields or spin–orbit coupling. The free electrons' damping isn't calculated, but taken as 0.1 eV. The transitions between bands are smeared by 0.1 eV, and their lifetimes, which would smooth peaks and dips, are left out.", "A reflectance is a flat surface's at normal incidence, and the colour is that of its mirror reflection in daylight. They and ε are means over polarisations. The film is free-standing and has that mean ε, and the sunlight is AM1.5G. The sphere is far smaller than the wavelength, and a value for a range is a mean over photon energy.", "r²SCAN puts the filled d bands of Ag too high, so any transitions from them begin too low, in a true metal by some tenths of an eV.", "The remaining notes are on the crystal's structure and ground state.", "r²SCAN puts Cu's and Ag's filled d levels too high, so such a compound's gap is typically 0.6 to 1.1 eV too narrow, and can close."], "caution": "Some of these results are doubtful; see the notes after them.", "values": {"unscreened_plasma_energy_of_free_electrons_eV": null, "polarisation_of_plasmon_and_onset": "none, as they are those of the mean ε", "lowest_plasmon_eV": null, "interband_onset_eV": 1.65, "reflectance_percent": {"450 nm": 52, "550 nm": 47, "633 nm": 43, "650 nm": 44}, "permittivity_at_633_nm": {"ε1": 20, "ε2": 8.3}, "interband_ε2": {"0.5 eV": 0.03, "0.75 eV": 0.15, "1 eV": 0.17, "1.25 eV": 0.09, "1.5 eV": 0.12, "2 eV": 7.4, "3 eV": 27, "5 eV": 6.2}, "colour_CIELAB": {"L*": 74, "a*": -3, "b*": -5, "C*": 6}, "sunlight_absorbed_by_an_opaque_piece_percent": 57, "daylight_through_a_10_nm_film_percent": 26, "width_of_hyperbolic_range_eV": 0.0, "absorption_of_a_small_sphere_in_water_um2_per_um3": {"400 to 700 nm": 4.8, "700 to 1350 nm": 0.14}, "mean_interband_ε2_from_800_to_2500_nm": 0.12}, "structure": {"cell": {"a": 7.938, "c": 19.074}, "sites": [["Ag", "3a", 0, 0, 0], ["Ag", "9e", 0.5, 0, 0], ["Bi", "9d", 0.5, 0, 0.5], ["In", "3b", 0, 0, 0.5], ["S", "6c", 0, 0, 0.2526], ["S", "18h", 0.1592, 0.8408, 0.5831]], "relaxed_in": "r²SCAN", "starting_structure": "a calculated one from the Alexandria database"}, "ground_state": {"method": "r²SCAN", "program": "dft", "energy_above_hull_meV_per_atom": 28, "magnetic_order": "none"}, "notes_on_the_results": {"notes": ["In this method it is a semimetal, whose few free carriers depend on how the Fermi level is smeared. Their plasma energy comes out about 0.8 eV (0.8 across c and 0.7 along c), which is too rough to count as a value, and the plasmon gets none either.", "Up to 8 eV, the mean ε₂ of the transitions between bands has a local peak of 27 at 3.1 eV. It first reaches 1 at 1.65 eV.", "Between 0.5 and 5 eV, a small sphere of it in water absorbs with its most prominent peak at 1.96 eV, where its cross-section for each volume is 2.7 μm² per μm³ and ε is 20 + 9.6i for the polarisation that absorbs most. By 5 eV that cross-section has risen further, to 87. The sphere's plasmon needs ε₁ near −3.5 and a small ε₂.", "From 7.56 eV to 7.87 eV, ε₁ is negative for one polarisation and positive for another, and that is the widest of several such stretches. But to count as hyperbolic it has to be larger in size than ε₂ in both, and no such range is 0.05 eV wide. Within that stretch it comes nearest at 7.70 eV, where ε is −0.58 + 3.0i across c and 0.56 + 2.9i along c.", "The remaining notes are on the crystal's structure and ground state.", "The crystal's relaxation began in space group C2/m with 16 atoms in the primitive cell, and ended within 0.03 Å of the higher symmetry of space group R-3m."]}, "run_times": {"this_property": ["r²SCAN single point with independent-particle optics (16 atoms, 192 k-points, 98 empty bands): 59 min on 16 vCPUs (AMD EPYC)."]}}